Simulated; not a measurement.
{"material": "Mo₃Ge on Ga₂AsSb(001)", "family": "metallic compounds on III–V and II–VI semiconductors", "design": {"semiconductor": "Ga2AsSb", "face": "(001)", "contact": "Mo3Ge"}, "name": "Mo₃Ge on Ga₂AsSb(001)", "semiconductor": "Ga2AsSb", "semiconductor_face": "(001)", "contact": "Mo3Ge", "contact_structure": "A15", "contact_space_group": "Pm-3n", "spin": "none, so any magnetic order is left out", "terminating_element": null, "segregated_element": null, "method": "Periodic cells of alternating semiconductor and contact, each with two interfaces and its own orientation of the contact, which takes the strain. The learned potential PET-MAD chose each cell's endings and arrangement. Our DFT code then relaxed all but the semiconductor's middle in r²SCAN (PAW, 480 eV). A barrier joins r²SCAN's Fermi level to the bulk's HSE06 band edges through the electrostatic potential in that middle, with spin–orbit coupling in the valence edge. It and the interface energy are means of the cell's two interfaces. The interface energy is against the bulk semiconductor and the strained contact, whose strain energy is the learned potential's, at the chemical potentials given, which are in the middle of any range that is left free, and against the pure element for any added atoms. That with no reservoir has each cell at the potentials that favour it least, of those that the two crystals allow with the difference between the two mixed elements held as given. A relaxation has settled once its forces are under 0.12 eV/Å and the next step promises under 0.03 eV, or once they are under 0.35 eV/Å and two steps have gained under 0.03 eV.", "check_against_measurements": {"summary": "This method failed its comparison with measurements on such contacts. Against 47 published barriers of cleanly laid contacts on III–V crystals, nearly all pure metals and two on an antimony-covered face, it was 0.30 eV off (root mean square), and 0.19 eV too low on average. The difference between two contacts on one crystal was 0.22 eV off, which is worse than the 0.17 eV of predicting none, though the difference between two semiconductors under one metal did beat that. These compounds, the ordered alloys and interface energies are unchecked. So these values are this method's, and aren't known to be a real contact's.", "properties": {}}, "notes": ["with one cell, the barrier is that of the arrangement found, and another search could give a different one", "arsenic's chemical potential is against its layers as r²SCAN relaxed them, which lie much further apart than in grey arsenic", "every interface is clean and at 0 K; the search lets the outer 3 to 4 Å of each crystal mix, which for a reactive metal can take up most or all of the contact, as that may be only 11 Å thick", "the search is short and can miss the lowest arrangement, and the barriers have no image lowering or band bending", "the k-mesh is shifted to leave out the zone's centre, so states at a band's very edge aren't sampled; a negative barrier means that the Fermi level lies in the band, and its size is rough", "VASP supplied the band edges' small steps from the k-mesh to the true extrema, and the spin–orbit shift", "the two mixed elements' chemical potentials differ as the energies of formation of GaAs and GaSb do, or as nearly as the contact allows", "Ga₂AsSb is an ordered crystal, which stands for the alloy with equal parts", "a parent compound's calculated gap is 0.2 to 0.4 eV too narrow, so this crystal's is probably narrower than the real alloy's"], "caution": "Some of these results are doubtful; see the notes after them.", "electron_barrier_eV": 0.1, "hole_barrier_eV": 0.31, "hse06_band_gap_eV": 0.41, "interface_energy_J_per_m2": 1.27, "interface_energy_with_no_reservoir_J_per_m2": 1.45, "values_are": "means over the cells", "cells_without_a_result": 0, "barrier_standard_error_eV": 0.14, "barrier_standard_error_is": "from the 0.14 eV by which such a contact's cells usually scatter", "chemical_potentials_against_the_elements_eV": {"Ga": -0.2, "As": -0.63, "Sb": -0.2, "Mo": -0.11, "Ge": -0.32}, "cells": [{"contact_face": "(110)", "contact_strains_percent": [3.6, -2.3], "area_angstrom2": 104.6, "formula": "As20Ga42Ge18Mo72Sb24", "electron_barrier_eV": 0.1, "hole_barrier_eV": 0.31, "interface_energy_J_per_m2": 1.27, "depth_of_the_deepest_atom_whose_bonding_differs_from_the_bulks_angstrom": 4.3, "k_mesh": [4, 2, 1], "largest_force_eV_per_angstrom": 0.068, "relaxation_settled": true, "thickest_mixed_layer_angstrom": 0.0, "contact_atoms": 90, "contact_atoms_over_3.6_angstrom_from_the_semiconductors": 54, "structure_from_the_learned_potential": {"lattice_angstrom": [[8.351, 0.0, 0.0], [0.0, 12.527, 0.0], [3.651, -2.625, 34.053]], "species": ["Ge", "Ge", "Ge", "Ge", "Ge", "Ge", "Mo", "Mo", "Mo", "Mo", "Mo", "Mo", "Mo", "Mo", "Mo", "Mo", "Mo", "Mo", "Mo", "Mo", "Mo", "Mo", "Mo", "Mo", "Sb", "Sb", "Sb", "Sb", "Sb", "Sb", "Ga", "Ga", "Ga", "Ga", "Ga", "Ga", "As", "As", "As", "As", "As", "As", "Ga", "Ga", "Ga", "Ga", "Ga", "Ga", "Sb", "Sb", "Sb", "Sb", "Sb", "Sb", "Ga", "Ga", "Ga", "Ga", "Ga", "Ga", "As", "As", "As", "As", "As", "As", "Ga", "Ga", "Ga", "Ga", "Ga", "Ga", "Sb", "Sb", "Sb", "Sb", "Sb", "Sb", "Ga", "Ga", "Ga", "Ga", "Ga", "Ga", "As", "As", "As", "As", "As", "As", "Ga", "Ga", "Ga", "Ga", "Ga", "Ga", "Sb", "Sb", "Sb", "Sb", "Sb", "Sb", "Ga", "As", "Ga", "Ga", "Ga", "Ga", "Ga", "As", "Mo", "Mo", "Mo", "Mo", "Mo", "Mo", "Mo", "Mo", "Mo", "Mo", "Mo", "Mo", "Mo", "Mo", "Mo", "Mo", "Mo", "Mo", "Ge", "Ge", "Ge", "Ge", "Ge", "Ge", "Mo", "Mo", "Mo", "Mo", "Mo", "Mo", "Mo", "Mo", "Mo", "Mo", "Mo", "Mo", "Mo", "Mo", "Mo", "Mo", "Mo", "Mo", "Ge", "Ge", "Ge", "Ge", "Ge", "Ge", "Mo", "Mo", "Mo", "Mo", "Mo", "Mo", "Mo", "Mo", "Mo", "Mo", "Mo", "Mo", "Mo", "Mo", "Mo", "Mo", "Mo", "Mo"], "cartesian_positions_angstrom": [[1.424, 4.181, -14.089], [2.769, 8.349, -14.095], [4.219, 0.013, -14.063], [8.322, 12.512, -14.06], [6.987, 8.358, -14.05], [5.557, 4.17, -14.047], [3.45, 5.712, -13.149], [0.74, 6.818, -13.151], [6.23, 1.543, -13.125], [6.305, 10.981, -13.128], [3.53, 2.63, -13.139], [0.656, 9.897, -13.14], [0.697, 2.091, -12.469], [3.488, 10.43, -12.472], [2.095, 12.527, -12.441], [7.673, 4.177, -12.421], [4.867, 8.349, -12.424], [6.269, 6.262, -12.392], [2.18, 7.889, -11.514], [2.007, 4.642, -11.51], [7.809, 12.161, -11.385], [4.716, 0.367, -11.386], [7.603, 8.796, -11.372], [4.932, 3.735, -11.374], [1.502, 10.481, -10.468], [2.68, 2.055, -10.466], [8.299, 6.2, -10.4], [4.241, 6.335, -10.395], [7.056, 2.167, -10.396], [5.48, 10.364, -10.399], [8.275, 8.541, -8.798], [4.255, 3.997, -8.798], [4.298, 0.074, -8.775], [8.227, 12.463, -8.775], [8.276, 4.049, -8.638], [4.258, 8.487, -8.635], [6.263, 0.004, -7.209], [6.226, 4.195, -7.225], [6.305, 8.341, -7.223], [2.088, 12.532, -7.409], [2.127, 4.142, -7.382], [2.052, 8.393, -7.382], [6.261, 10.441, -5.873], [6.266, 2.095, -5.874], [6.263, 6.268, -5.869], [2.082, 10.477, -5.952], [2.093, 2.059, -5.952], [2.088, 6.267, -5.978], [0.0, 10.439, -4.326], [8.351, 2.088, -4.326], [0.0, 6.264, -4.326], [4.176, 10.439, -4.326], [4.176, 2.088, -4.326], [4.176, 6.264, -4.326], [0.0, 0.0, -2.748], [8.351, 4.176, -2.748], [8.351, 8.351, -2.748], [4.176, 12.527, -2.748], [4.176, 4.176, -2.748], [4.176, 8.351, -2.748], [6.264, 0.0, -1.374], [6.264, 4.176, -1.374], [6.264, 8.351, -1.374], [2.088, 12.527, -1.374], [2.088, 4.176, -1.374], [2.088, 8.351, -1.374], [6.264, 10.439, 0.0], [6.264, 2.088, 0.0], [6.264, 6.264, 0.0], [2.088, 10.439, 0.0], [2.088, 2.088, 0.0], [2.088, 6.264, 0.0], [0.0, 10.439, 1.579], [8.351, 2.088, 1.579], [0.0, 6.264, 1.579], [4.176, 10.439, 1.579], [4.176, 2.088, 1.579], [4.176, 6.264, 1.579], [0.0, 0.0, 3.158], [8.351, 4.176, 3.158], [8.351, 8.351, 3.158], [4.176, 12.527, 3.158], [4.176, 4.176, 3.158], [4.176, 8.351, 3.158], [6.264, 0.0, 4.531], [6.264, 4.176, 4.531], [6.264, 8.351, 4.531], [2.088, 12.527, 4.531], [2.088, 4.176, 4.531], [2.088, 8.351, 4.531], [6.228, 10.426, 5.912], [6.147, 2.093, 5.939], [6.345, 6.298, 5.905], [2.034, 10.399, 5.936], [2.125, 2.082, 5.902], [2.076, 6.28, 5.923], [4.224, 7.021, 7.286], [-0.012, 2.25, 7.427], [8.273, 10.112, 7.544], [4.116, 10.008, 7.525], [4.1, 1.735, 7.625], [0.101, 6.213, 7.768], [0.162, -0.035, 8.646], [5.454, 4.862, 9.006], [3.386, 3.557, 9.57], [0.962, 7.977, 9.66], [7.845, 3.642, 9.66], [5.112, 7.85, 9.67], [2.389, 11.969, 9.685], [6.29, 11.944, 9.785], [7.124, 6.195, 10.363], [4.459, 1.128, 10.356], [1.644, 5.395, 10.387], [1.357, 1.856, 10.406], [4.194, 10.262, 10.337], [7.28, 9.567, 10.423], [5.717, 3.584, 11.345], [4.324, 5.713, 11.328], [1.582, 9.92, 11.398], [2.982, 7.81, 11.388], [7.12, 1.537, 11.396], [0.173, 11.973, 11.432], [2.901, 3.069, 12.094], [0.243, 4.201, 12.089], [0.151, 7.3, 12.141], [5.818, 8.372, 12.131], [2.996, 0.03, 12.151], [5.676, 11.426, 12.198], [6.45, 5.714, 12.988], [2.255, 5.724, 13.032], [5.017, 1.546, 13.05], [0.892, 1.561, 13.055], [7.818, 9.902, 13.069], [3.684, 9.903, 13.05], [1.572, 8.342, 13.894], [4.341, 4.161, 13.866], [7.128, -0.017, 13.904], [1.573, 11.466, 13.915], [4.365, 7.288, 13.895], [7.139, 3.11, 13.878], [7.135, 7.814, 14.762], [1.566, 3.644, 14.749], [4.347, 11.989, 14.79], [0.173, 5.732, 14.746], [2.959, 1.556, 14.776], [5.742, 9.9, 14.792], [2.958, 9.369, 15.648], [5.737, 5.196, 15.619], [0.17, 1.024, 15.644], [0.186, 10.432, 15.654], [2.968, 6.258, 15.629], [5.754, 2.087, 15.635], [5.048, 7.808, 16.511], [7.831, 3.645, 16.501], [2.263, 11.995, 16.524], [0.875, 7.812, 16.51], [3.662, 3.645, 16.502], [6.445, 11.996, 16.52], [7.144, 6.255, 17.373], [1.575, 2.086, 17.386], [4.357, 10.432, 17.392], [7.129, 9.365, 17.39], [1.56, 5.194, 17.381], [4.343, 1.021, 17.386], [4.345, 5.727, 18.249], [7.142, 1.554, 18.256], [1.568, 9.902, 18.262], [5.745, 3.642, 18.262], [0.178, 11.992, 18.267], [2.957, 7.816, 18.261], [0.19, 7.29, 19.128], [2.958, 3.107, 19.117], [5.754, 11.459, 19.12], [5.733, 8.339, 19.118], [0.181, 4.17, 19.115], [2.948, -0.017, 19.135]]}, "structure_relaxed_in_r2scan": {"lattice_angstrom": [[8.351, 0.0, 0.0], [0.0, 12.527, 0.0], [3.636, -2.637, 34.091]], "species": ["Ge", "Ge", "Ge", "Ge", "Ge", "Ge", "Mo", "Mo", "Mo", "Mo", "Mo", "Mo", "Mo", "Mo", "Mo", "Mo", "Mo", "Mo", "Mo", "Mo", "Mo", "Mo", "Mo", "Mo", "Sb", "Sb", "Sb", "Sb", "Sb", "Sb", "Ga", "Ga", "Ga", "Ga", "Ga", "Ga", "As", "As", "As", "As", "As", "As", "Ga", "Ga", "Ga", "Ga", "Ga", "Ga", "Sb", "Sb", "Sb", "Sb", "Sb", "Sb", "Ga", "Ga", "Ga", "Ga", "Ga", "Ga", "As", "As", "As", "As", "As", "As", "Ga", "Ga", "Ga", "Ga", "Ga", "Ga", "Sb", "Sb", "Sb", "Sb", "Sb", "Sb", "Ga", "Ga", "Ga", "Ga", "Ga", "Ga", "As", "As", "As", "As", "As", "As", "Ga", "Ga", "Ga", "Ga", "Ga", "Ga", "Sb", "Sb", "Sb", "Sb", "Sb", "Sb", "Ga", "As", "Ga", "Ga", "Ga", "Ga", "Ga", "As", "Mo", "Mo", "Mo", "Mo", "Mo", "Mo", "Mo", "Mo", "Mo", "Mo", "Mo", "Mo", "Mo", "Mo", "Mo", "Mo", "Mo", "Mo", "Ge", "Ge", "Ge", "Ge", "Ge", "Ge", "Mo", "Mo", "Mo", "Mo", "Mo", "Mo", "Mo", "Mo", "Mo", "Mo", "Mo", "Mo", "Mo", "Mo", "Mo", "Mo", "Mo", "Mo", "Ge", "Ge", "Ge", "Ge", "Ge", "Ge", "Mo", "Mo", "Mo", "Mo", "Mo", "Mo", "Mo", "Mo", "Mo", "Mo", "Mo", "Mo", "Mo", "Mo", "Mo", "Mo", "Mo", "Mo"], "cartesian_positions_angstrom": [[1.427, 4.18, -14.126], [2.765, 8.353, -14.129], [4.219, 0.02, -14.099], [8.324, 12.507, -14.1], [6.993, 8.382, -14.102], [5.55, 4.151, -14.096], [3.476, 5.718, -13.218], [0.716, 6.817, -13.221], [6.233, 1.533, -13.154], [6.307, 10.998, -13.16], [3.533, 2.634, -13.159], [0.652, 9.89, -13.16], [0.692, 2.097, -12.509], [3.497, 10.432, -12.513], [2.095, 12.529, -12.461], [7.656, 4.18, -12.484], [4.887, 8.352, -12.491], [6.274, 6.266, -12.456], [2.152, 7.852, -11.592], [2.039, 4.676, -11.594], [7.821, 12.17, -11.435], [4.71, 0.355, -11.432], [7.586, 8.745, -11.407], [4.948, 3.78, -11.407], [1.496, 10.434, -10.493], [2.689, 2.094, -10.485], [8.314, 6.149, -10.418], [4.238, 6.383, -10.42], [7.081, 2.214, -10.427], [5.46, 10.318, -10.43], [8.196, 8.51, -8.806], [4.33, 4.021, -8.809], [4.286, 0.074, -8.802], [8.235, 12.453, -8.803], [8.335, 4.027, -8.587], [4.191, 8.519, -8.592], [6.262, 0.0, -7.23], [6.261, 4.192, -7.195], [6.263, 8.334, -7.196], [2.086, 12.527, -7.418], [2.187, 4.159, -7.352], [1.989, 8.37, -7.352], [6.26, 10.444, -5.871], [6.266, 2.084, -5.87], [6.263, 6.264, -5.856], [2.076, 10.468, -5.952], [2.1, 2.061, -5.952], [2.088, 6.264, -5.952], [0.0, 10.439, -4.326], [8.351, 2.088, -4.326], [0.0, 6.264, -4.326], [4.176, 10.439, -4.326], [4.176, 2.088, -4.326], [4.176, 6.264, -4.326], [0.0, 0.0, -2.748], [8.351, 4.176, -2.748], [8.351, 8.351, -2.748], [4.176, 12.527, -2.748], [4.176, 4.176, -2.748], [4.176, 8.351, -2.748], [6.264, 0.0, -1.374], [6.264, 4.176, -1.374], [6.264, 8.351, -1.374], [2.088, 12.527, -1.374], [2.088, 4.176, -1.374], [2.088, 8.351, -1.374], [6.264, 10.439, 0.0], [6.264, 2.088, 0.0], [6.264, 6.264, 0.0], [2.088, 10.439, 0.0], [2.088, 2.088, 0.0], [2.088, 6.264, 0.0], [0.0, 10.439, 1.579], [8.351, 2.088, 1.579], [0.0, 6.264, 1.579], [4.176, 10.439, 1.579], [4.176, 2.088, 1.579], [4.176, 6.264, 1.579], [0.0, 0.0, 3.158], [8.351, 4.176, 3.158], [8.351, 8.351, 3.158], [4.176, 12.527, 3.158], [4.176, 4.176, 3.158], [4.176, 8.351, 3.158], [6.264, 0.0, 4.531], [6.264, 4.176, 4.531], [6.264, 8.351, 4.531], [2.088, 12.527, 4.531], [2.088, 4.176, 4.531], [2.088, 8.351, 4.531], [6.218, 10.43, 5.921], [6.15, 2.089, 5.957], [6.379, 6.295, 5.936], [2.021, 10.394, 5.94], [2.134, 2.09, 5.919], [2.129, 6.285, 5.926], [4.261, 7.078, 7.279], [0.004, 2.265, 7.44], [8.255, 10.081, 7.542], [4.102, 10.014, 7.498], [4.108, 1.785, 7.645], [0.187, 6.122, 7.785], [0.16, -0.057, 8.595], [5.509, 4.85, 9.044], [3.381, 3.599, 9.538], [0.907, 7.968, 9.624], [7.78, 3.628, 9.661], [5.078, 7.858, 9.641], [2.362, 11.974, 9.681], [6.312, 11.963, 9.766], [7.111, 6.235, 10.423], [4.441, 1.106, 10.358], [1.582, 5.365, 10.388], [1.328, 1.872, 10.42], [4.16, 10.256, 10.369], [7.238, 9.534, 10.416], [5.675, 3.555, 11.366], [4.291, 5.698, 11.334], [1.582, 9.917, 11.396], [2.936, 7.78, 11.375], [7.106, 1.548, 11.41], [0.152, 11.952, 11.406], [2.878, 3.041, 12.077], [0.216, 4.212, 12.103], [0.153, 7.296, 12.165], [5.798, 8.34, 12.116], [2.981, 0.035, 12.149], [5.653, 11.402, 12.161], [6.427, 5.701, 12.995], [2.245, 5.705, 13.044], [5.008, 1.515, 13.06], [0.877, 1.551, 13.054], [7.801, 9.885, 13.056], [3.681, 9.892, 13.048], [1.562, 8.335, 13.899], [4.32, 4.134, 13.878], [7.114, -0.034, 13.908], [1.564, 11.448, 13.918], [4.357, 7.273, 13.891], [7.128, 3.103, 13.89], [7.125, 7.798, 14.77], [1.548, 3.634, 14.767], [4.329, 11.97, 14.801], [0.157, 5.719, 14.753], [2.947, 1.548, 14.771], [5.735, 9.88, 14.791], [2.951, 9.364, 15.653], [5.722, 5.191, 15.609], [0.162, 1.0, 15.633], [0.172, 10.413, 15.657], [2.955, 6.256, 15.627], [5.736, 2.073, 15.635], [5.038, 7.796, 16.507], [7.813, 3.634, 16.493], [2.25, 11.986, 16.518], [0.859, 7.797, 16.503], [3.65, 3.631, 16.494], [6.427, 11.982, 16.508], [7.124, 6.25, 17.38], [1.556, 2.076, 17.386], [4.342, 10.423, 17.399], [7.118, 9.359, 17.402], [1.556, 5.186, 17.383], [4.337, 1.005, 17.392], [4.337, 5.71, 18.238], [7.131, 1.542, 18.244], [1.557, 9.888, 18.258], [5.734, 3.629, 18.249], [0.162, 11.979, 18.246], [2.949, 7.803, 18.244], [0.186, 7.282, 19.111], [2.948, 3.102, 19.096], [5.754, 11.453, 19.126], [5.709, 8.326, 19.12], [0.165, 4.157, 19.094], [2.926, -0.027, 19.123]]}}], "notes_on_the_results": {"notes": ["at electron barriers under 0.19 eV the Fermi level is inside r²SCAN's own conduction band, whose electrons may hold the barrier up", "the search could add or remove atoms at the chemical potentials given, as if from a reservoir, and the interface energy includes what that gained; had the two crystals been their only source, with pure elements left over or the alloy's proportions shifted, the same cells would give 1.45 J/m², or less if those elements reacted in turn", "along (001) this ordered alloy is a stack of pure planes, and the search tried only three of each face's four endings, so which parent compound's layer meets the contact, and a surplus of up to a plane, may come from that limit or from only a slight preference"]}, "run_times": ["structure search with the learned potential PET-MAD, 2 runs (176 to 186 atoms): 938 to 1,013 s each on 16 vCPUs (AMD EPYC).", "r²SCAN relaxation in our DFT code (176 atoms): 308 s on 16 vCPUs (AMD EPYC).", "r²SCAN single point in our DFT code (176 atoms): 478 s on 60 vCPUs (Intel Xeon)."]}